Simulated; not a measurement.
{"formula": "HgCr2S4", "space_group": "Fd-3m", "property": "a U for most anions' p and metals' d shells, and the gap", "method": {"name": "ACBN0, starting from the crystal as relaxed in r²SCAN", "program": "Octopus 16.4; Quantum ESPRESSO 7.5", "run_in": "PBEsol+U by ACBN0", "as_run": ["Octopus calculated a U, less its J, for each shell below, from its own orbitals and occupations by ACBN0, self-consistently in PBEsol, starting from the ground state's magnetic order, without spin–orbit coupling and with no atom moved."], "by_quantity": ["band gap: PBEsol with ACBN0's U's"], "in_general": "ACBN0 gives most anions' p shells and most metals' filled or filling d shells a U, from their Hartree–Fock energy, self-consistently in PBEsol without spin–orbit coupling. Its orbitals aren't orthogonalised, which can change gaps by 1 eV. A magnet starts from its ground state's order, and its orbitals' states aren't searched. On 67 crystals, four magnetic, our tests missed measured gaps by 0.5 eV on average, and by up to 2.4. Octopus calculates the U's and the bands, and Quantum ESPRESSO checks the gap with the same U's. Our own scripts read the gaps from them."}, "notes": ["Octopus calculated a U, less its J, for each shell below, from its own orbitals and occupations by ACBN0, self-consistently in PBEsol, starting from the ground state's magnetic order, without spin–orbit coupling and with no atom moved.", "Hubbard U: Cr 3d 2.67, Hg 5d 6.84 and S 3p 3.54 eV. No other shell gets one. A state counts towards a U by its share on that shell, so the U is smaller, often by half, where the shell's band mixes with another.", "The band edges were sought on the k-mesh, and at the ground state's own edges and nearest valleys."], "structure": {"origin_choice": 2, "cell": {"a": 10.295}, "sites": [["Hg", "8a", 0.125, 0.125, 0.125], ["Cr", "16d", 0.5, 0.5, 0.5], ["S", "32e", 0.2658, 0.2658, 0.2658]], "relaxed_in": "r²SCAN", "starting_structure": "a calculated one from the Materials Project"}, "values": {"band_gap_by_ACBN0_in_eV": 1.05, "mean_U_of_the_most_electronegative_anion's_p_shell_by_ACBN0_in_eV": 3.5}, "notes_on_the_results": {"notes": ["Band gap: those U's give 1.05 eV (Quantum ESPRESSO, which checks it, gives 1.04 eV). In plain PBEsol, on the same structure, there is no gap.", "Moments in those shells, with the ground state's in atomic spheres after them: Cr 3d 3.10 (2.80) μB."]}, "run_times": {"this_calculation": ["Octopus, PBEsol ACBN0 self-consistent DFT+U ground state with a second run without U (14 atoms, 2×2×2 k-mesh, 44×44×44 real-space grid, spin-polarised): 61 min on 16 vCPUs (AMD EPYC)."]}}